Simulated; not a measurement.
{"formula": "Mg16ZrAl12", "space_group": "R3m", "property": "relaxed structure and formation energy", "method": {"name": "r²SCAN", "program": "dft", "known_error": "On alloys and other crystals with few anions or none in our tests, it missed measured formation enthalpies by 0.05 eV per atom and volumes by 1.5% on average. Its competing phases and elements may have used any of our builds. Put on one zero, their energies agreed within 0.13 meV per atom in nine of ten, but about one magnetic run in fifty ended in another state."}, "notes": ["A learned potential took the relaxation's first steps, and DFT finished it. No distortion of lower symmetry was looked for, except any that an order of spins or orbitals brings, so the crystal may be unstable against one.", "The hull is built from a list of measured and predicted phases of these elements, in the same method. Most of those were relaxed by a learned potential and then loosely by DFT, which in a few left the potential's cell as it was.", "In our tests the cohesive energies of 22 transition metals missed by 0.4 eV per atom on average, and a compound carries its elements' errors in proportion.", "The states at the Fermi level are averaged over about 0.1 eV.", "A label such as Mg1 counts that element's sites, in the structure's order.", "The formation energy is relative to hcp Mg, ω-Zr (lower in r²SCAN than its usual form) and fcc Al.", "The relaxed crystal is itself among the listed phases, one from the Materials Project."], "caution": "Some of these results are doubtful; see the notes after them.", "structure": {"cell": {"a": 14.95, "c": 8.775}, "sites": [["Mg", "3a", 0, 0, 0], ["Mg", "9b", 0.1086, 0.8914, 0.4938], ["Mg", "9b", 0.1133, 0.8867, 0.8795], ["Mg", "9b", 0.199, 0.801, 0.1144], ["Mg", "18c", 0.0327, 0.3604, 0.359], ["Zr", "3a", 0, 0, 0.3676], ["Al", "9b", 0.2119, 0.7881, 0.595], ["Al", "9b", 0.2728, 0.7272, 0.35], ["Al", "18c", 0.0013, 0.1799, 0.1845]], "relaxed_in": "r²SCAN", "before_relaxation": {"source": "a calculated one from the Materials Project", "space_group": "R3m", "cell": {"a": 15.129, "c": 8.763}, "sites": [["Mg", "3a", 0, 0, 0], ["Mg", "9b", 0.1088, 0.8912, 0.493], ["Mg", "9b", 0.1132, 0.8868, 0.8787], ["Mg", "9b", 0.1983, 0.8017, 0.1134], ["Mg", "18c", 0.0326, 0.3602, 0.3584], ["Zr", "3a", 0, 0, 0.368], ["Al", "9b", 0.2115, 0.7885, 0.5946], ["Al", "9b", 0.2732, 0.7268, 0.3494], ["Al", "18c", 0.0008, 0.1796, 0.1839]]}}, "values": {"formation_energy_eV_per_atom": -0.051, "energy_above_hull_meV_per_atom": 36, "cohesive_energy_eV_per_atom": 2.68, "band_gap_eV": 0.0, "states_at_fermi_level_per_eV_per_atom": 0.36, "unenhanced_sommerfeld_coefficient_mJ_per_K2_per_mol_of_atoms": 0.86, "density_g_per_cm3": 2.36, "volume_Å3_per_atom": 19.52, "magnetic_order": "none", "dimensions_of_bonding": 3, "is_polar": true, "nearest_neighbours_Å": {"Al–Al": 2.65, "Mg–Al": 2.82, "Mg–Mg": 3.01, "Mg–Zr": 3.02}, "neighbours": {"Mg1": "3 Mg at 3.12 Å, 12 Al (6 at 3.13, 3 at 3.19 and 3 at 3.21 Å) and 1 Zr at 3.23 Å", "Mg2": "5 Al (1 at 2.82, 2 at 2.95 and 2 at 3.06 Å), 1 Zr at 3.02 Å and 7 Mg at 3.10 to 3.39 Å", "Mg3": "7 Mg at 3.01 to 3.52 Å and 6 Al (2 at 3.05 and 4 at 3.07 Å)", "Mg4": "5 Al (1 at 2.82, 2 at 2.92 and 2 at 3.18 Å), 7 Mg at 3.03 to 3.22 Å and 1 Zr at 3.55 Å", "Mg5": "5 Al at 2.93 to 3.26 Å and 8 Mg (7 at 3.01 to 3.13 and 1 at 3.52 Å)", "Zr": "7 Mg (3 at 3.02, 1 at 3.23 and 3 at 3.55 Å) and 9 Al (6 at 3.12 and 3 at 3.18 Å)", "Al1": "3 Al (1 at 2.67 and 2 at 2.75 Å) and 8 Mg at 2.82 to 3.21 Å", "Al2": "3 Al (1 at 2.67 and 2 at 2.71 Å), 8 Mg at 2.82 to 3.26 Å and 1 Zr at 3.18 Å [distorted icosahedron]", "Al3": "3 Al (1 at 2.65, 1 at 2.71 and 1 at 2.75 Å), 7 Mg at 2.92 to 3.18 Å and 1 Zr at 3.12 Å"}, "lowest_mixture_of_other_formulas": [{"formula": "Mg3Al2", "space_group": "P4_132", "share_of_atoms": 0.776, "formation_energy_eV_per_atom": -0.018, "structure_is_from": "OQMD"}, {"formula": "ZrAl3", "space_group": "I4/mmm", "share_of_atoms": 0.138, "formation_energy_eV_per_atom": -0.525, "structure_is_from": "the Materials Project"}, {"formula": "Mg", "share_of_atoms": 0.086}], "energy_above_that_mixture_meV_per_atom": 36}, "notes_on_the_results": {"notes": ["Learned potentials relaxed some other structures of this formula and put them higher, and DFT didn't calculate them, so one may still be lower. The nearest is in space group Cm, and is estimated to lie about 15 meV per atom higher.", "No moments survive from a start with parallel spins."]}, "run_times": {"relaxation_and_ground_state": ["The learned potential PET-MAD, first guess at the structure, which DFT may not use (29 atoms): 11 s on 4 vCPUs (AMD EPYC).", "r²SCAN single point, 2 runs (29 atoms): 19 s (4×4×4 k-mesh, light settings) and 38 s (3×3×3 k-mesh, spin-polarised) on 4 vCPUs (AMD EPYC).", "r²SCAN single point, 2 runs (29 atoms): 13 s (4×4×4 k-mesh, spin-polarised, light settings) and 14 s (6×6×6 k-mesh) on 16 vCPUs (AMD EPYC).", "r²SCAN relaxation (29 atoms, 80 k-points, 5 steps): 20 s on 16 vCPUs (AMD EPYC).", "r²SCAN single point with band energies (29 atoms, 5×5×5 k-mesh, bands at 66 k-points): 19 s on 16 vCPUs (AMD EPYC).", "Together these used 22 vCPU-minutes."]}}